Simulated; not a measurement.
{"material": "amorphous Si₁₈Ge₁₂Te₃₉.₉Se₃₀.₁", "family": "chalcogenide glasses", "design": {"Ge": 12, "As": 0, "Sb": 0, "Si": 18, "Ga": 0, "chalcogens": {"Te": 57, "Se": 43}}, "nominal_atomic_percent": {"Si": 18, "Ge": 12, "Te": 39.9, "Se": 30.1}, "method": "A learned potential (a NEP fitted to r²SCAN-D3) cooled 16 melts of about 400 atoms from 1400 K at 0.5 K/ps in LAMMPS. The melts were cooled under 0.1 GPa, which was then released. The densities and neighbours are the potential's, at 300 K, over the 16 that stayed amorphous. The mean coordination counts an atom's neighbours, which lie within 1.18 times the sum of the covalent radii. The neighbours are counted in the same way. The rest are means over small cells, which the potential quenched faster. r²SCAN-D3 in the DFT code relaxed the atoms without spin, in a cell whose volume the potential had set, and HSE06 was run on the result. A gap lies between a cell's highest filled and lowest empty levels at Γ. The gap without tail states leaves about four orbitals per hundred atoms out of each band. The formation energy is from the elements' crystals, with no correction. The quench is many orders of magnitude faster than any real melt's, and the glass has no hydrogen or pores, so a deposited film may be denser or lighter. This composition may crystallise or unmix when it is really melted. In tests r²SCAN-D3 lowered the potential's resting cells by 20 to 75 meV/atom, so the potential's structures are approximate.", "check_against_measurements": {"summary": "This method's density was compared with 44 bulk chalcogenide glasses. It was 5% low on average and 12% low at worst, and a change between any two was off by 4.4% (root mean square). Between like glasses of one series it did no better than keeping the volume of an atom constant. The error follows the composition, for a reason that is unchecked. Ge–As–Se glasses with at most 25% Ge and at least 60% Se were 6 to 10% too light and GeS₂ 12%, while selenides with 33 to 40% Ge were within 2%, glasses with Ga within about 3%, and tellurides 0 to 5% too light. The number density is the same quantity over the known mean mass, so it has the same errors. No deposited film was compared, and nor was any gap, formation energy or coordination number.", "properties": {"density": {"bar": "met", "least_change_taken_as_resolved": "13%"}, "number density": {"bar": "met", "least_change_taken_as_resolved": "13%"}}}, "density_g_per_cm3": {"mean": 4.227, "standard_error": 0.011}, "atoms_per_nm3": {"mean": 28.78, "standard_error": 0.074}, "mean_coordination": {"mean": 2.627, "standard_error": 0.002}, "formation_energy_ev_per_atom": {"mean": -0.119, "standard_error": 0.004}, "r2scan_gap_ev": {"mean": 0.765, "standard_error": 0.072}, "r2scan_gap_without_tail_states_ev": {"mean": 1.371, "standard_error": 0.029}, "hse06_gap_ev": {"mean": 1.146, "standard_error": 0.072}, "hse06_gap_without_tail_states_ev": {"mean": 1.82, "standard_error": 0.031}, "each_glass_density_g_per_cm3": [4.26, 4.223, 4.141, 4.185, 4.269, 4.283, 4.203, 4.254, 4.268, 4.237, 4.218, 4.246, 4.143, 4.268, 4.236, 4.199], "neighbours": {"Ge": {"Ge": {"number": 0.266, "distance_angstrom": 2.538}, "Si": {"number": 0.025, "distance_angstrom": 2.441}, "Se": {"number": 0.96, "distance_angstrom": 2.441}, "Te": {"number": 2.572, "distance_angstrom": 2.657}}, "Si": {"Ge": {"number": 0.016, "distance_angstrom": 2.441}, "Si": {"number": 0.047, "distance_angstrom": 2.358}, "Se": {"number": 2.674, "distance_angstrom": 2.295}, "Te": {"number": 1.262, "distance_angstrom": 2.533}}, "Se": {"Ge": {"number": 0.383, "distance_angstrom": 2.441}, "Si": {"number": 1.6, "distance_angstrom": 2.295}, "Te": {"number": 0.031, "distance_angstrom": 2.606}}, "Te": {"Ge": {"number": 0.774, "distance_angstrom": 2.657}, "Si": {"number": 0.57, "distance_angstrom": 2.533}, "Se": {"number": 0.024, "distance_angstrom": 2.606}, "Te": {"number": 0.743, "distance_angstrom": 2.826}}}, "small_cells": {"asked": 6, "relaxed": 6, "with_hse06": 6, "whose_relaxation_ended_early": 0, "with_crystalline_order": 0}, "run_times": ["a learned potential's quench at 0.5 K/ps in LAMMPS, 4 melts to a run, 4 runs (399 to 401 atoms): 3,980 to 7,188 s each on 4 vCPUs (AMD EPYC, Intel Xeon).", "a learned potential's quench of 6 small cells in LAMMPS (80 atoms): 195 s on 4 vCPUs (AMD EPYC).", "r²SCAN-D3 relaxation, 6 runs (78 to 81 atoms): 187 to 409 s each on 16 vCPUs (AMD EPYC, Intel Xeon).", "r²SCAN-D3 single point, 6 runs (78 to 81 atoms): 9 to 17 s each on 16 vCPUs (AMD EPYC).", "HSE06 single point, 6 runs (78 to 81 atoms): 42 to 107 s each on 16 vCPUs (AMD EPYC, Intel Xeon)."]}